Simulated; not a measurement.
{"series": "exchange with a surface group, as a guest atom changes (reaction: Si₂H₆(g) + H* → SiH₃* + SiH₄(g); crystal: Si; face: (001)-2×1; cover of the other sites: H; at a surface Si atom)", "what_changes": "a guest atom", "about": "These values are gathered from the members' own records, and the series may have further members that aren't given here. A pair of members is compared in the methods that have both. The methods disagree on it if two put it in opposite orders, each by more than any stated margin, and it's otherwise too close to tell if one is within that margin. Signs are counted likewise. A percentage is null where the mean size is within the margin. Agreement between methods doesn't show that they're right.", "quantities": [{"quantity": "the barrier from the lowest earlier minimum on the surface to the saddle, in eV", "methods_and_checks": [{"for": ["none", "with one C atom just under the site", "with one Ge atom just under the site"], "about": "Plane-wave PAW DFT on slabs in the DFT code, with no zero-point terms. A learned potential proposed the structures, r²SCAN+rVV10 converged them, and any other method is a single point on those. This sort of step hasn't been checked against measurements. Where 17 of our saddles' energies from the gas were set against experiments, mostly for small molecules on silicon and metals, r²SCAN+rVV10 was off by 0.38 eV on average (70% of their mean size), and too low in 16. On the same structures the error was 0.30 eV (55%) in rev-vdW-DF2, 0.28 eV (51%) in RPBE. RPBE has no dispersion term, so can put a state that dispersion binds, as it does a large adsorbed molecule, far too high. The methods' agreement is therefore also counted without it. A value “on a cluster” is a hybrid's on the slab, corrected to the named method on a cluster that is cut from it, and so isn't independent of that hybrid's."}, {"for": ["with one P atom just under the site"], "about": "Plane-wave PAW DFT on slabs in the DFT code, with no zero-point terms. A learned potential proposed the structures, r²SCAN+rVV10 converged them, and any other method is a single point on those. This sort of step hasn't been checked against measurements. Where 17 of our saddles' energies from the gas were set against experiments, mostly for small molecules on silicon and metals, r²SCAN+rVV10 was off by 0.38 eV on average (70% of their mean size), and too low in 16. On the same structures the error was 0.30 eV (55%) in rev-vdW-DF2, 0.28 eV (51%) in RPBE. RPBE has no dispersion term, so can put a state that dispersion binds, as it does a large adsorbed molecule, far too high. The methods' agreement is therefore also counted without it."}], "members": [{"member": "none", "r²SCAN+rVV10": 1.87, "CCSD(T) on a cluster": 2.03, "HSE06-D3(BJ)": 1.88, "rev-vdW-DF2": 1.76, "RPBE": 1.55, "ωB97M-V": 1.92}, {"member": "with one C atom just under the site", "r²SCAN+rVV10": 1.94, "CCSD(T) on a cluster": 2.1, "HSE06-D3(BJ)": 1.92, "rev-vdW-DF2": 1.81, "RPBE": 1.61, "ωB97M-V": 1.98}, {"member": "with one Ge atom just under the site", "r²SCAN+rVV10": 1.86, "CCSD(T) on a cluster": 2.02, "HSE06-D3(BJ)": 1.87, "rev-vdW-DF2": 1.75, "RPBE": 1.55, "ωB97M-V": 1.91}, {"member": "with one P atom just under the site", "note": "The program warned of one of its states in HSE06-D3(BJ).", "r²SCAN+rVV10": 1.9, "HSE06-D3(BJ)": 1.91, "rev-vdW-DF2": 1.79, "RPBE": 1.56}], "agreement": {"margin": 0.03, "all methods but CCSD(T) on a cluster and RPBE": {"on_each_member's_sign": {"agree": 4, "disagree": 0}, "on_each_pair's_order": {"agree": 3, "disagree": 0, "too_close_to_tell": 3}}, "all methods": {"on_each_member's_sign": {"agree": 4, "disagree": 0}, "on_each_pair's_order": {"agree": 2, "disagree": 0, "too_close_to_tell": 4}}, "HSE06-D3(BJ) against r²SCAN+rVV10": {"on_each_member's_sign": {"agree": 4, "disagree": 0}, "on_each_pair's_order": {"agree": 3, "disagree": 0, "too_close_to_tell": 3}, "mean_difference": 0.0025, "mean_absolute_difference_as_percent_of_the_mean_size": 0.7, "mean_absolute_difference_in_changes_between_members_as_percent_of_their_mean_size": 33.3}, "rev-vdW-DF2 against r²SCAN+rVV10": {"on_each_member's_sign": {"agree": 4, "disagree": 0}, "on_each_pair's_order": {"agree": 3, "disagree": 0, "too_close_to_tell": 3}, "mean_difference": -0.115, "mean_absolute_difference_as_percent_of_the_mean_size": 6.1, "mean_absolute_difference_in_changes_between_members_as_percent_of_their_mean_size": 22.2}, "ωB97M-V against r²SCAN+rVV10": {"on_each_member's_sign": {"agree": 3, "disagree": 0}, "on_each_pair's_order": {"agree": 2, "disagree": 0, "too_close_to_tell": 1}, "mean_difference": 0.0467, "mean_absolute_difference_as_percent_of_the_mean_size": 2.5, "mean_absolute_difference_in_changes_between_members_as_percent_of_their_mean_size": 12.5}, "RPBE against r²SCAN+rVV10": {"on_each_member's_sign": {"agree": 4, "disagree": 0}, "on_each_pair's_order": {"agree": 3, "disagree": 0, "too_close_to_tell": 3}, "mean_difference": -0.325, "mean_absolute_difference_as_percent_of_the_mean_size": 17.2, "mean_absolute_difference_in_changes_between_members_as_percent_of_their_mean_size": 37.0}, "CCSD(T) on a cluster against r²SCAN+rVV10": {"on_each_member's_sign": {"agree": 3, "disagree": 0}, "on_each_pair's_order": {"agree": 2, "disagree": 0, "too_close_to_tell": 1}, "mean_difference": 0.16, "mean_absolute_difference_as_percent_of_the_mean_size": 8.5, "mean_absolute_difference_in_changes_between_members_as_percent_of_their_mean_size": 0.0}}}, {"quantity": "the largest rise on the whole way from the reactants to the products, any desorption included, in eV", "methods_and_checks": [{"for": ["none", "with one C atom just under the site", "with one Ge atom just under the site"], "about": "Plane-wave PAW DFT on slabs in the DFT code, with no zero-point terms. A learned potential proposed the structures, r²SCAN+rVV10 converged them, and any other method is a single point on those. This sort of step hasn't been checked against measurements. Where 17 of our saddles' energies from the gas were set against experiments, mostly for small molecules on silicon and metals, r²SCAN+rVV10 was off by 0.38 eV on average (70% of their mean size), and too low in 16. On the same structures the error was 0.30 eV (55%) in rev-vdW-DF2, 0.28 eV (51%) in RPBE. RPBE has no dispersion term, so can put a state that dispersion binds, as it does a large adsorbed molecule, far too high. The methods' agreement is therefore also counted without it. A value “on a cluster” is a hybrid's on the slab, corrected to the named method on a cluster that is cut from it, and so isn't independent of that hybrid's."}, {"for": ["with one P atom just under the site"], "about": "Plane-wave PAW DFT on slabs in the DFT code, with no zero-point terms. A learned potential proposed the structures, r²SCAN+rVV10 converged them, and any other method is a single point on those. This sort of step hasn't been checked against measurements. Where 17 of our saddles' energies from the gas were set against experiments, mostly for small molecules on silicon and metals, r²SCAN+rVV10 was off by 0.38 eV on average (70% of their mean size), and too low in 16. On the same structures the error was 0.30 eV (55%) in rev-vdW-DF2, 0.28 eV (51%) in RPBE. RPBE has no dispersion term, so can put a state that dispersion binds, as it does a large adsorbed molecule, far too high. The methods' agreement is therefore also counted without it."}], "members": [{"member": "none", "r²SCAN+rVV10": 1.87, "CCSD(T) on a cluster": 2.03, "HSE06-D3(BJ)": 1.88, "rev-vdW-DF2": 1.76, "RPBE": 1.94, "ωB97M-V": 1.92}, {"member": "with one C atom just under the site", "r²SCAN+rVV10": 1.94, "CCSD(T) on a cluster": 2.1, "HSE06-D3(BJ)": 1.92, "rev-vdW-DF2": 1.81, "RPBE": 1.98, "ωB97M-V": 1.98}, {"member": "with one Ge atom just under the site", "r²SCAN+rVV10": 1.86, "CCSD(T) on a cluster": 2.02, "HSE06-D3(BJ)": 1.87, "rev-vdW-DF2": 1.75, "RPBE": 1.93, "ωB97M-V": 1.91}, {"member": "with one P atom just under the site", "note": "The program warned of one of its states in HSE06-D3(BJ).", "r²SCAN+rVV10": 1.9, "HSE06-D3(BJ)": 1.91, "rev-vdW-DF2": 1.79, "RPBE": 1.96}], "agreement": {"margin": 0.03, "all methods but CCSD(T) on a cluster and RPBE": {"on_each_member's_sign": {"agree": 4, "disagree": 0}, "on_each_pair's_order": {"agree": 3, "disagree": 0, "too_close_to_tell": 3}}, "all methods": {"on_each_member's_sign": {"agree": 4, "disagree": 0}, "on_each_pair's_order": {"agree": 2, "disagree": 0, "too_close_to_tell": 4}}, "HSE06-D3(BJ) against r²SCAN+rVV10": {"on_each_member's_sign": {"agree": 4, "disagree": 0}, "on_each_pair's_order": {"agree": 3, "disagree": 0, "too_close_to_tell": 3}, "mean_difference": 0.0025, "mean_absolute_difference_as_percent_of_the_mean_size": 0.7, "mean_absolute_difference_in_changes_between_members_as_percent_of_their_mean_size": 33.3}, "rev-vdW-DF2 against r²SCAN+rVV10": {"on_each_member's_sign": {"agree": 4, "disagree": 0}, "on_each_pair's_order": {"agree": 3, "disagree": 0, "too_close_to_tell": 3}, "mean_difference": -0.115, "mean_absolute_difference_as_percent_of_the_mean_size": 6.1, "mean_absolute_difference_in_changes_between_members_as_percent_of_their_mean_size": 22.2}, "ωB97M-V against r²SCAN+rVV10": {"on_each_member's_sign": {"agree": 3, "disagree": 0}, "on_each_pair's_order": {"agree": 2, "disagree": 0, "too_close_to_tell": 1}, "mean_difference": 0.0467, "mean_absolute_difference_as_percent_of_the_mean_size": 2.5, "mean_absolute_difference_in_changes_between_members_as_percent_of_their_mean_size": 12.5}, "RPBE against r²SCAN+rVV10": {"on_each_member's_sign": {"agree": 4, "disagree": 0}, "on_each_pair's_order": {"agree": 2, "disagree": 0, "too_close_to_tell": 4}, "mean_difference": 0.06, "mean_absolute_difference_as_percent_of_the_mean_size": 3.2, "mean_absolute_difference_in_changes_between_members_as_percent_of_their_mean_size": 37.0}, "CCSD(T) on a cluster against r²SCAN+rVV10": {"on_each_member's_sign": {"agree": 3, "disagree": 0}, "on_each_pair's_order": {"agree": 2, "disagree": 0, "too_close_to_tell": 1}, "mean_difference": 0.16, "mean_absolute_difference_as_percent_of_the_mean_size": 8.5, "mean_absolute_difference_in_changes_between_members_as_percent_of_their_mean_size": 0.0}}}, {"quantity": "the saddle's energy from the gas, in eV", "methods_and_checks": [{"for": ["none", "with one C atom just under the site", "with one Ge atom just under the site"], "about": "Plane-wave PAW DFT on slabs in the DFT code, with no zero-point terms. A learned potential proposed the structures, r²SCAN+rVV10 converged them, and any other method is a single point on those. This sort of step hasn't been checked against measurements. Where 17 of our saddles' energies from the gas were set against experiments, mostly for small molecules on silicon and metals, r²SCAN+rVV10 was off by 0.38 eV on average (70% of their mean size), and too low in 16. On the same structures the error was 0.30 eV (55%) in rev-vdW-DF2, 0.28 eV (51%) in RPBE. RPBE has no dispersion term, so can put a state that dispersion binds, as it does a large adsorbed molecule, far too high. The methods' agreement is therefore also counted without it. A value “on a cluster” is a hybrid's on the slab, corrected to the named method on a cluster that is cut from it, and so isn't independent of that hybrid's."}, {"for": ["with one P atom just under the site"], "about": "Plane-wave PAW DFT on slabs in the DFT code, with no zero-point terms. A learned potential proposed the structures, r²SCAN+rVV10 converged them, and any other method is a single point on those. This sort of step hasn't been checked against measurements. Where 17 of our saddles' energies from the gas were set against experiments, mostly for small molecules on silicon and metals, r²SCAN+rVV10 was off by 0.38 eV on average (70% of their mean size), and too low in 16. On the same structures the error was 0.30 eV (55%) in rev-vdW-DF2, 0.28 eV (51%) in RPBE. RPBE has no dispersion term, so can put a state that dispersion binds, as it does a large adsorbed molecule, far too high. The methods' agreement is therefore also counted without it."}], "members": [{"member": "none", "r²SCAN+rVV10": 1.53, "CCSD(T) on a cluster": 1.55, "HSE06-D3(BJ)": 1.35, "rev-vdW-DF2": 1.41, "RPBE": 1.94, "ωB97M-V": 1.43}, {"member": "with one C atom just under the site", "r²SCAN+rVV10": 1.63, "CCSD(T) on a cluster": 1.67, "HSE06-D3(BJ)": 1.44, "rev-vdW-DF2": 1.49, "RPBE": 1.98, "ωB97M-V": 1.54}, {"member": "with one Ge atom just under the site", "r²SCAN+rVV10": 1.52, "CCSD(T) on a cluster": 1.55, "HSE06-D3(BJ)": 1.34, "rev-vdW-DF2": 1.4, "RPBE": 1.93, "ωB97M-V": 1.41}, {"member": "with one P atom just under the site", "note": "The program warned of one of its states in HSE06-D3(BJ).", "r²SCAN+rVV10": 1.57, "HSE06-D3(BJ)": 1.4, "rev-vdW-DF2": 1.45, "RPBE": 1.96}], "agreement": {"margin": 0.03, "all methods but CCSD(T) on a cluster and RPBE": {"on_each_member's_sign": {"agree": 4, "disagree": 0}, "on_each_pair's_order": {"agree": 5, "disagree": 0, "too_close_to_tell": 1}}, "all methods": {"on_each_member's_sign": {"agree": 4, "disagree": 0}, "on_each_pair's_order": {"agree": 2, "disagree": 0, "too_close_to_tell": 4}}, "HSE06-D3(BJ) against r²SCAN+rVV10": {"on_each_member's_sign": {"agree": 4, "disagree": 0}, "on_each_pair's_order": {"agree": 5, "disagree": 0, "too_close_to_tell": 1}, "mean_difference": -0.18, "mean_absolute_difference_as_percent_of_the_mean_size": 11.5, "mean_absolute_difference_in_changes_between_members_as_percent_of_their_mean_size": 16.2}, "rev-vdW-DF2 against r²SCAN+rVV10": {"on_each_member's_sign": {"agree": 4, "disagree": 0}, "on_each_pair's_order": {"agree": 5, "disagree": 0, "too_close_to_tell": 1}, "mean_difference": -0.125, "mean_absolute_difference_as_percent_of_the_mean_size": 8.0, "mean_absolute_difference_in_changes_between_members_as_percent_of_their_mean_size": 16.2}, "ωB97M-V against r²SCAN+rVV10": {"on_each_member's_sign": {"agree": 3, "disagree": 0}, "on_each_pair's_order": {"agree": 2, "disagree": 0, "too_close_to_tell": 1}, "mean_difference": -0.1, "mean_absolute_difference_as_percent_of_the_mean_size": 6.4, "mean_absolute_difference_in_changes_between_members_as_percent_of_their_mean_size": 18.2}, "RPBE against r²SCAN+rVV10": {"on_each_member's_sign": {"agree": 4, "disagree": 0}, "on_each_pair's_order": {"agree": 2, "disagree": 0, "too_close_to_tell": 4}, "mean_difference": 0.39, "mean_absolute_difference_as_percent_of_the_mean_size": 25.0, "mean_absolute_difference_in_changes_between_members_as_percent_of_their_mean_size": 54.1}, "CCSD(T) on a cluster against r²SCAN+rVV10": {"on_each_member's_sign": {"agree": 3, "disagree": 0}, "on_each_pair's_order": {"agree": 2, "disagree": 0, "too_close_to_tell": 1}, "mean_difference": 0.03, "mean_absolute_difference_as_percent_of_the_mean_size": 1.9, "mean_absolute_difference_in_changes_between_members_as_percent_of_their_mean_size": 18.2}}}, {"quantity": "the adsorption energy, in eV", "methods_and_checks": [{"for": ["none", "with one C atom just under the site", "with one Ge atom just under the site"], "about": "Plane-wave PAW DFT on slabs in the DFT code, with no zero-point terms. A learned potential proposed the structures, r²SCAN+rVV10 converged them, and any other method is a single point on those. This sort of step hasn't been checked against measurements. Where 17 of our saddles' energies from the gas were set against experiments, mostly for small molecules on silicon and metals, r²SCAN+rVV10 was off by 0.38 eV on average (70% of their mean size), and too low in 16. On the same structures the error was 0.30 eV (55%) in rev-vdW-DF2, 0.28 eV (51%) in RPBE. RPBE has no dispersion term, so can put a state that dispersion binds, as it does a large adsorbed molecule, far too high. The methods' agreement is therefore also counted without it. A value “on a cluster” is a hybrid's on the slab, corrected to the named method on a cluster that is cut from it, and so isn't independent of that hybrid's."}, {"for": ["with one P atom just under the site"], "about": "Plane-wave PAW DFT on slabs in the DFT code, with no zero-point terms. A learned potential proposed the structures, r²SCAN+rVV10 converged them, and any other method is a single point on those. This sort of step hasn't been checked against measurements. Where 17 of our saddles' energies from the gas were set against experiments, mostly for small molecules on silicon and metals, r²SCAN+rVV10 was off by 0.38 eV on average (70% of their mean size), and too low in 16. On the same structures the error was 0.30 eV (55%) in rev-vdW-DF2, 0.28 eV (51%) in RPBE. RPBE has no dispersion term, so can put a state that dispersion binds, as it does a large adsorbed molecule, far too high. The methods' agreement is therefore also counted without it."}], "members": [{"member": "none", "r²SCAN+rVV10": -0.34, "CCSD(T) on a cluster": -0.47, "HSE06-D3(BJ)": -0.53, "rev-vdW-DF2": -0.35, "RPBE": 0.39, "ωB97M-V": -0.49}, {"member": "with one C atom just under the site", "r²SCAN+rVV10": -0.3, "CCSD(T) on a cluster": -0.43, "HSE06-D3(BJ)": -0.48, "rev-vdW-DF2": -0.32, "RPBE": 0.37, "ωB97M-V": -0.44}, {"member": "with one Ge atom just under the site", "r²SCAN+rVV10": -0.34, "CCSD(T) on a cluster": -0.47, "HSE06-D3(BJ)": -0.53, "rev-vdW-DF2": -0.35, "RPBE": 0.38, "ωB97M-V": -0.49}, {"member": "with one P atom just under the site", "note": "The program warned of one of its states in HSE06-D3(BJ).", "r²SCAN+rVV10": -0.33, "HSE06-D3(BJ)": -0.52, "rev-vdW-DF2": -0.34, "RPBE": 0.4}], "agreement": {"margin": 0.03, "all methods but CCSD(T) on a cluster and RPBE": {"on_each_member's_sign": {"agree": 4, "disagree": 0}, "on_each_pair's_order": {"agree": 0, "disagree": 0, "too_close_to_tell": 6}}, "all methods": {"on_each_member's_sign": {"agree": 0, "disagree": 4}, "on_each_pair's_order": {"agree": 0, "disagree": 0, "too_close_to_tell": 6}}, "HSE06-D3(BJ) against r²SCAN+rVV10": {"on_each_member's_sign": {"agree": 4, "disagree": 0}, "on_each_pair's_order": {"agree": 2, "disagree": 0, "too_close_to_tell": 4}, "mean_difference": -0.188, "mean_absolute_difference_as_percent_of_the_mean_size": 57.3, "mean_absolute_difference_in_changes_between_members_as_percent_of_their_mean_size": null}, "rev-vdW-DF2 against r²SCAN+rVV10": {"on_each_member's_sign": {"agree": 4, "disagree": 0}, "on_each_pair's_order": {"agree": 0, "disagree": 0, "too_close_to_tell": 6}, "mean_difference": -0.0125, "mean_absolute_difference_as_percent_of_the_mean_size": 3.8, "mean_absolute_difference_in_changes_between_members_as_percent_of_their_mean_size": null}, "ωB97M-V against r²SCAN+rVV10": {"on_each_member's_sign": {"agree": 3, "disagree": 0}, "on_each_pair's_order": {"agree": 2, "disagree": 0, "too_close_to_tell": 1}, "mean_difference": -0.147, "mean_absolute_difference_as_percent_of_the_mean_size": 44.9, "mean_absolute_difference_in_changes_between_members_as_percent_of_their_mean_size": null}, "RPBE against r²SCAN+rVV10": {"on_each_member's_sign": {"agree": 0, "disagree": 4}, "on_each_pair's_order": {"agree": 0, "disagree": 0, "too_close_to_tell": 6}, "mean_difference": 0.712, "mean_absolute_difference_as_percent_of_the_mean_size": 217.6, "mean_absolute_difference_in_changes_between_members_as_percent_of_their_mean_size": null}, "CCSD(T) on a cluster against r²SCAN+rVV10": {"on_each_member's_sign": {"agree": 3, "disagree": 0}, "on_each_pair's_order": {"agree": 2, "disagree": 0, "too_close_to_tell": 1}, "mean_difference": -0.13, "mean_absolute_difference_as_percent_of_the_mean_size": 39.8, "mean_absolute_difference_in_changes_between_members_as_percent_of_their_mean_size": null}}}, {"quantity": "the reaction energy, in eV", "methods_and_checks": [{"for": ["none", "with one C atom just under the site", "with one Ge atom just under the site"], "about": "Plane-wave PAW DFT on slabs in the DFT code, with no zero-point terms. A learned potential proposed the structures, r²SCAN+rVV10 converged them, and any other method is a single point on those. This sort of step hasn't been checked against measurements. Where 17 of our saddles' energies from the gas were set against experiments, mostly for small molecules on silicon and metals, r²SCAN+rVV10 was off by 0.38 eV on average (70% of their mean size), and too low in 16. On the same structures the error was 0.30 eV (55%) in rev-vdW-DF2, 0.28 eV (51%) in RPBE. RPBE has no dispersion term, so can put a state that dispersion binds, as it does a large adsorbed molecule, far too high. The methods' agreement is therefore also counted without it. A value “on a cluster” is a hybrid's on the slab, corrected to the named method on a cluster that is cut from it, and so isn't independent of that hybrid's."}, {"for": ["with one P atom just under the site"], "about": "Plane-wave PAW DFT on slabs in the DFT code, with no zero-point terms. A learned potential proposed the structures, r²SCAN+rVV10 converged them, and any other method is a single point on those. This sort of step hasn't been checked against measurements. Where 17 of our saddles' energies from the gas were set against experiments, mostly for small molecules on silicon and metals, r²SCAN+rVV10 was off by 0.38 eV on average (70% of their mean size), and too low in 16. On the same structures the error was 0.30 eV (55%) in rev-vdW-DF2, 0.28 eV (51%) in RPBE. RPBE has no dispersion term, so can put a state that dispersion binds, as it does a large adsorbed molecule, far too high. The methods' agreement is therefore also counted without it."}], "members": [{"member": "none", "r²SCAN+rVV10": -0.29, "CCSD(T) on a cluster": -0.34, "HSE06-D3(BJ)": -0.39, "rev-vdW-DF2": -0.32, "RPBE": -0.11, "ωB97M-V": -0.33}, {"member": "with one C atom just under the site", "r²SCAN+rVV10": -0.24, "HSE06-D3(BJ)": -0.35, "rev-vdW-DF2": -0.27, "RPBE": 0.03, "ωB97M-V": -0.3}, {"member": "with one Ge atom just under the site", "r²SCAN+rVV10": -0.29, "CCSD(T) on a cluster": -0.34, "HSE06-D3(BJ)": -0.39, "rev-vdW-DF2": -0.32, "RPBE": -0.11, "ωB97M-V": -0.33}, {"member": "with one P atom just under the site", "note": "The program warned of one of its states in HSE06-D3(BJ).", "r²SCAN+rVV10": -0.27, "HSE06-D3(BJ)": -0.37, "rev-vdW-DF2": -0.31, "RPBE": -0.04}], "agreement": {"margin": 0.03, "all methods but CCSD(T) on a cluster and RPBE": {"on_each_member's_sign": {"agree": 4, "disagree": 0}, "on_each_pair's_order": {"agree": 0, "disagree": 0, "too_close_to_tell": 6}}, "all methods": {"on_each_member's_sign": {"agree": 3, "disagree": 0, "too_close_to_tell": 1}, "on_each_pair's_order": {"agree": 0, "disagree": 0, "too_close_to_tell": 6}}, "HSE06-D3(BJ) against r²SCAN+rVV10": {"on_each_member's_sign": {"agree": 4, "disagree": 0}, "on_each_pair's_order": {"agree": 2, "disagree": 0, "too_close_to_tell": 4}, "mean_difference": -0.103, "mean_absolute_difference_as_percent_of_the_mean_size": 37.6, "mean_absolute_difference_in_changes_between_members_as_percent_of_their_mean_size": null}, "rev-vdW-DF2 against r²SCAN+rVV10": {"on_each_member's_sign": {"agree": 4, "disagree": 0}, "on_each_pair's_order": {"agree": 2, "disagree": 0, "too_close_to_tell": 4}, "mean_difference": -0.0325, "mean_absolute_difference_as_percent_of_the_mean_size": 11.9, "mean_absolute_difference_in_changes_between_members_as_percent_of_their_mean_size": null}, "ωB97M-V against r²SCAN+rVV10": {"on_each_member's_sign": {"agree": 3, "disagree": 0}, "on_each_pair's_order": {"agree": 0, "disagree": 0, "too_close_to_tell": 3}, "mean_difference": -0.0467, "mean_absolute_difference_as_percent_of_the_mean_size": 17.1, "mean_absolute_difference_in_changes_between_members_as_percent_of_their_mean_size": 40.0}, "RPBE against r²SCAN+rVV10": {"on_each_member's_sign": {"agree": 3, "disagree": 0, "too_close_to_tell": 1}, "on_each_pair's_order": {"agree": 2, "disagree": 0, "too_close_to_tell": 4}, "mean_difference": 0.215, "mean_absolute_difference_as_percent_of_the_mean_size": 78.9, "mean_absolute_difference_in_changes_between_members_as_percent_of_their_mean_size": null}, "CCSD(T) on a cluster against r²SCAN+rVV10": {"on_each_member's_sign": {"agree": 2, "disagree": 0}, "on_each_pair's_order": {"agree": 0, "disagree": 0, "too_close_to_tell": 1}, "mean_difference": -0.05, "mean_absolute_difference_as_percent_of_the_mean_size": 17.2, "mean_absolute_difference_in_changes_between_members_as_percent_of_their_mean_size": null}}}]}